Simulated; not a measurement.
{"formula": "Re", "space_group": "P6_3/mmc", "property": "dilute substitutional solute", "of": {"solute": "Hf"}, "method": {"name": "r²SCAN supercell, relaxed in a fixed cell and corrected for its strain", "program": "dft", "known_error": "In pure non-magnetic metals, plain r²SCAN missed 22 measured heats of solution by 0.13 eV on average and up to 0.5, 32 changes of volume by 0.6 Å³ and up to 3.8, with transition metals' the worst, and 18 bindings with a vacancy by 0.07 eV and up to 0.2, and all three heats at saturation were 0.3 to 0.7 eV too high."}, "notes": ["One atom of Hf took the place of one of Re in a supercell of 48 atoms that repeats every 9.6 Å, and the atoms were relaxed in the fixed cell.", "No site between the atoms was calculated. Each relaxation kept its starting symmetry, so a lower form with less would have been missed. Zero-point motion and the entropy of vibrations are left out.", "The values leave out spin–orbit coupling."], "caution": "The crystal's structure or ground state is in some doubt; see the notes after the results.", "values": {"replaces": "Re", "heat_of_solution_from_its_element_eV": 0.7, "heat_of_solution_at_saturation_eV": 2.38, "change_of_volume_Å3_per_solute_atom": 6.3, "strongest_binding_with_a_neighbouring_vacancy_eV": 0.51}, "structure": {"cell": {"a": 2.758, "c": 4.462}, "sites": [["Re", "2c", "1/3", "2/3", 0.25]], "relaxed_in": "r²SCAN", "starting_structure": "a measured one from the Crystallography Open Database"}, "ground_state": {"method": "r²SCAN", "program": "dft", "energy_above_hull_meV_per_atom": 0, "magnetic_order": "none"}, "notes_on_the_results": {"notes": ["Its heat of solution is 0.70 eV, counted from hcp Hf (space group P6_3/mmc). At saturation the heat is 2.38 eV, with a chemical potential, counted from the element at 0 K, of −1.68 eV for Hf, in equilibrium with solid Hf₅Re₂₄ from the Materials Project. The higher that is, the less dissolves.", "Relaxing moves the nearest atoms: 12 Re by 0.09 Å outwards on average. By the cell's stress and the host's bulk modulus, each atom of Hf would swell the crystal by 6.3 Å³, or 43% of a mean atom's volume. For the fixed cell's strain, 0.04 eV has been taken off its energy there. No moment was put on the solute.", "Its binding energy with a vacancy of Re at 2.74 Å is 0.51 eV, so they attract. There the Hf moves 0.36 Å towards the empty site. With other neighbours it is 0.43 eV for Re at 2.76 Å. Each is counted from the solute and the vacancy in cells of their own, with every cell corrected for its strain.", "The remaining notes are on the crystal's structure and ground state.", "Learned potentials relaxed some other structures of this formula and put them higher, and DFT didn't calculate them, so one may still be lower."]}, "run_times": {"this_property": ["Choice of a supercell: 3 s on 16 vCPUs (Intel Xeon).", "r²SCAN single point, 3 runs (2 atoms, 5,184 k-points): 8 to 11 s each on 4 vCPUs, summing to 28 s.", "r²SCAN single point, 8 runs: from 35 s (47 atoms, 25 k-points, spin-polarised) to 4.8 min (47 atoms, 6×6×6 k-mesh) on 16 vCPUs (AMD EPYC), summing to 18 min.", "r²SCAN relaxation in a fixed cell, 8 runs (25 k-points): from 25 s (48 atoms, 5 steps) to 1.8 min (47 atoms, 9 steps) on 16 vCPUs (AMD EPYC), summing to 7.7 min.", "Together these used 6.8 vCPU-hours.", "Its runs, timed or not, include those on the perfect crystal, but not any shared ones behind its elements' energies and its competing phases."]}}